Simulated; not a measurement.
{"material": "amorphous SiO₂/largely crystalline HfO₂ with an oxide layer of 50% Al and 50% Y", "family": "dipole layers between amorphous silica and largely crystalline hafnia", "design": {"dopant": "Y", "codopant": "Al", "share": 50}, "added_cations_1e14_per_cm2": {"Al": 3.63, "Y": 3.63}, "method": "Learned potentials made this structure. NEP89 quenched the two films, and PET-MAD relaxed them, and then, with every mass set to 25 u, melted the middle of the stack at 5000 K, held it at 3200 K for 4.5 ps, cooled it to 1400 K in 9 ps and then to 100 K, and relaxed it. r²SCAN at 500 eV (PAW, Γ point, dipole correction) then relaxed it for up to 12 steps, towards 0.12 eV/Å. Atoms tagged 0 stayed where the potentials put them, and those tagged 2 moved as one body. The undoped stacks' and crystalline oxides' values were calculated beforehand in the DFT code, with the same PAW files. A threshold shift is the vacuum step of a blank, which is the same stack with a layer of HfO₂, less this stack's.", "check_against_measurements": "This method missed its check: for six elements, differences between mean shifts were 0.32 V off, where 0.25 was allowed and predicting no change gives 0.44. That supports a large change's direction, and not its size. The other quantities are unchecked. Measured with Al alone, in other stacks: +40 mV for each 10¹⁴/cm² (Suarez-Segovia et al., IEEE Electron Device Letters), and +0.12 V for 0.56 nm of its oxide (Zheng et al., IEEE Transactions on Electron Devices, 2022). Measured with Y alone, in other stacks: −0.14 V for 0.1 nm of its oxide, and −0.22 V for 0.7 nm (Zheng et al., IEEE Transactions on Electron Devices, 2022).", "limits": "There is no silicon channel, gate metal or fixed charge, and the layer was put at the interface by hand. The potentials have no explicit long-range electrostatics. PET-MAD's energies favour large dipoles more than r²SCAN's do, so it probably exaggerates differences between layers. The slab's free faces can set its gap. The melt's height is fixed by an assumed volume for each oxide, which the added thickness mostly repeats.", "note": "This is one small glass. Its step scatters from glass to glass by 0.6 to 1.2 V, depending on the layer, so only the mean of many is a prediction. A state's shares are as the DFT code divides it among the atoms, and another division would give other shares.", "zero_of_the_shifts": "The blank only adds HfO₂ to HfO₂, which should shift nothing, yet its vacuum step lies 0.26 ± 0.05 V from that of the stack with no layer, for an unknown cause. So the zero of these shifts is unsure by about that much, and those from the blank were mostly more negative than the measured ones. This layer's mean shift is negative from the blank and positive from the stack with no layer, so the calculation doesn't show which way it moves a threshold.", "threshold_shift_of_all_cells_V": {"mean": -0.181, "standard_error": 0.07, "cells": 128, "mean_from_the_stack_with_no_layer": 0.084}, "r2SCAN": {"vacuum_step_hafnia_less_silica_eV": -1.08, "slab_gap_eV": 3.933, "highest_filled_state_shares": {"Si": 0.01, "O": 0.95, "Hf": 0.01, "Al": 0.0, "Y": 0.03}, "lowest_empty_state_shares": {"Si": 0.0, "O": 0.4, "Hf": 0.6, "Al": 0.0, "Y": 0.0}, "threshold_shift_V": -0.715, "largest_force_left_eV_per_angstrom": 0.09, "dopants": {"Al": {"effective_coordination_number": 4.06, "oxygen_bond_angstrom": 1.798, "share_of_its_oxygens_on_Si": 0.08, "share_of_its_oxygens_on_Hf": 0.77}, "Y": {"effective_coordination_number": 4.76, "oxygen_bond_angstrom": 2.249, "share_of_its_oxygens_on_Si": 0.18, "share_of_its_oxygens_on_Hf": 0.76}}, "Si_O_Si_bridges": 46, "oxygens_on_one_Si": 4, "O_O_bonds": 0}, "structure_from_the_learned_potentials": {"cell_angstrom": [10.5, 10.5, 29.0], "elements": "Si O O Si O O Si O O O O O O O O O O O Si Si O Si O O O O Si Si O O Si O O Si Si O Si O Si Si O O O O Si Si O O O O O O O Si Si O O O Si Si Si O O Si O O O Si O O O Si O O O O Hf O O O O Hf O O O O Hf O O O O O O Hf O Hf O O Hf O O O O Hf Hf Hf Hf Hf O Hf Hf Hf Hf O Hf Hf Hf O Hf O O O O Hf O Hf O O O O O O O O O O Hf O O Hf O Hf O O Al O O Y Y Y O O O O O Al O O Al Y O O Al O", "tags": "00100110100011011001000010011011101100100111100001101101110010010111010111121121111211222212122221221222112121112122112211122111221212221122211211111111111111111111", "positions_angstrom": [[9.808, 4.388, 6.19], [6.827, 3.411, 7.984], [9.363, 6.615, 12.26], [0.954, 9.727, 6.637], [6.502, 7.398, 5.641], [4.879, 6.683, 10.086], [2.982, 4.491, 9.323], [2.878, 5.903, 8.546], [8.655, 7.56, 9.959], [0.759, 0.532, 5.652], [5.803, 4.938, 6.193], [9.678, 7.114, 7.645], [3.174, 7.27, 11.998], [4.093, 2.777, 17.594], [9.866, 4.404, 7.805], [3.03, 8.304, 9.482], [10.113, 1.585, 14.7], [4.779, 7.23, 7.478], [6.358, 0.833, 6.625], [8.55, 0.223, 11.331], [8.28, 4.0, 5.796], [10.03, 7.358, 6.082], [0.396, 3.266, 5.697], [7.738, 0.859, 7.524], [6.443, 4.405, 10.47], [0.888, 8.255, 5.956], [6.811, 3.658, 6.387], [9.923, 6.96, 10.812], [3.117, 0.875, 9.39], [4.859, 0.7, 7.341], [0.039, 4.237, 9.256], [2.457, 9.802, 11.51], [9.318, 1.504, 12.07], [3.263, 0.778, 7.776], [5.852, 3.428, 9.266], [3.23, 4.817, 10.916], [3.914, 7.117, 8.822], [10.159, 9.804, 7.659], [5.774, 1.529, 11.485], [6.037, 6.415, 6.836], [4.265, 3.652, 8.803], [0.312, 3.592, 12.74], [5.89, 1.971, 9.935], [1.592, 3.767, 9.085], [4.169, 6.047, 11.41], [0.844, 1.93, 6.502], [7.196, 6.24, 7.995], [6.655, 10.052, 5.644], [10.175, 5.834, 5.515], [1.499, 1.692, 11.358], [10.43, 5.635, 10.041], [2.39, 1.992, 7.065], [0.763, 7.883, 10.863], [2.806, 0.808, 10.978], [7.415, 8.677, 6.038], [9.122, 9.47, 12.103], [9.943, 3.102, 10.233], [4.211, 1.165, 11.749], [9.21, 0.554, 8.171], [8.287, 7.394, 8.413], [0.062, 2.488, 11.619], [6.299, 2.237, 5.781], [8.869, 8.301, 5.394], [2.295, 8.314, 10.948], [10.222, 1.77, 7.702], [7.736, 4.722, 13.044], [6.149, 2.797, 12.504], [6.43, 4.373, 12.118], [7.6, 8.695, 7.681], [8.931, 0.345, 9.747], [2.43, 9.941, 7.305], [8.595, 6.094, 13.575], [6.014, 5.766, 16.241], [7.904, 5.062, 18.087], [6.118, 5.366, 19.892], [6.202, 8.972, 23.595], [5.985, 4.342, 17.612], [0.57, 8.406, 18.623], [2.704, 8.975, 23.596], [1.261, 3.437, 18.053], [6.388, 2.749, 16.335], [9.697, 9.687, 17.986], [2.862, 2.692, 19.824], [4.449, 6.57, 21.592], [2.738, 7.812, 19.721], [2.027, 5.894, 14.815], [4.447, 2.572, 23.168], [9.7, 6.534, 23.553], [0.95, 9.294, 21.783], [2.7, 3.72, 23.606], [9.363, 3.586, 16.208], [6.198, 1.279, 23.539], [0.89, 0.458, 17.846], [2.701, 10.409, 22.063], [0.943, 1.324, 21.583], [6.202, 10.41, 22.066], [4.446, 1.319, 21.583], [7.913, 0.327, 17.883], [9.702, 10.414, 22.069], [9.702, 8.977, 23.601], [9.739, 5.639, 19.896], [4.452, 9.292, 21.777], [7.951, 1.323, 21.587], [4.452, 7.826, 23.173], [1.038, 1.675, 19.404], [7.912, 1.503, 19.505], [0.948, 2.572, 23.173], [2.926, 7.613, 14.437], [6.195, 3.721, 23.596], [1.054, 6.697, 19.491], [7.798, 6.539, 19.516], [9.817, 4.277, 17.978], [7.953, 7.826, 23.174], [4.18, 5.205, 18.111], [6.199, 5.16, 22.072], [2.699, 5.161, 22.079], [4.446, 6.765, 19.442], [0.453, 5.974, 17.51], [0.951, 7.828, 23.178], [9.699, 1.281, 23.544], [2.521, 5.295, 19.888], [2.744, 0.229, 19.876], [6.21, 7.85, 19.798], [9.701, 5.164, 22.08], [7.954, 6.572, 21.591], [0.483, 7.175, 15.808], [9.688, 0.192, 19.918], [6.232, 0.152, 19.97], [7.951, 4.046, 21.786], [7.955, 9.295, 21.781], [9.87, 8.839, 16.093], [2.701, 6.533, 23.549], [6.28, 2.671, 19.183], [2.696, 1.279, 23.534], [0.95, 4.047, 21.791], [6.204, 6.53, 23.544], [6.329, 9.243, 18.3], [7.603, 0.116, 14.525], [4.446, 4.043, 21.781], [7.949, 2.574, 23.173], [9.698, 3.723, 23.605], [4.515, 1.545, 19.476], [4.812, 0.326, 17.842], [0.947, 6.575, 21.595], [6.277, 7.248, 15.402], [9.568, 2.7, 19.26], [8.286, 8.223, 18.5], [9.8, 9.991, 14.113], [8.016, 2.214, 14.87], [2.684, 9.333, 18.117], [6.92, 0.403, 11.628], [5.244, 5.477, 12.484], [9.78, 5.781, 14.671], [4.598, 8.191, 17.997], [4.917, 0.618, 15.163], [5.004, 1.617, 16.553], [4.97, 8.222, 14.512], [2.315, 8.047, 16.288], [6.042, 9.824, 14.965], [0.544, 3.767, 14.799], [1.136, 8.378, 14.048], [6.623, 8.77, 16.307], [2.917, 3.98, 18.583], [7.558, 7.119, 14.203]]}, "structure_after_r2SCAN": {"cell_angstrom": [10.5, 10.5, 29.0], "elements": "Si O O Si O O Si O O O O O O O O O O O Si Si O Si O O O O Si Si O O Si O O Si Si O Si O Si Si O O O O Si Si O O O O O O O Si Si O O O Si Si Si O O Si O O O Si O O O Si O O O O Hf O O O O Hf O O O O Hf O O O O O O Hf O Hf O O Hf O O O O Hf Hf Hf Hf Hf O Hf Hf Hf Hf O Hf Hf Hf O Hf O O O O Hf O Hf O O O O O O O O O O Hf O O Hf O Hf O O Al O O Y Y Y O O O O O Al O O Al Y O O Al O", "tags": "00100110100011011001000010011011101100100111100001101101110010010111010111121121111211222212122221221222112121112122112211122111221212221122211211111111111111111111", "positions_angstrom": [[9.808, 4.388, 6.19], [6.827, 3.411, 7.984], [9.425, 6.569, 12.234], [0.954, 9.727, 6.637], [6.502, 7.398, 5.641], [4.885, 6.654, 10.07], [2.973, 4.483, 9.308], [2.878, 5.903, 8.546], [8.644, 7.516, 9.959], [0.759, 0.532, 5.652], [5.803, 4.938, 6.193], [9.678, 7.114, 7.645], [3.156, 7.223, 11.94], [4.03, 2.614, 17.32], [9.866, 4.404, 7.805], [3.051, 8.315, 9.469], [10.143, 1.426, 14.569], [4.779, 7.23, 7.478], [6.358, 0.833, 6.625], [8.464, 0.204, 11.293], [8.28, 4.0, 5.796], [10.03, 7.358, 6.082], [0.396, 3.266, 5.697], [7.738, 0.859, 7.524], [6.437, 4.371, 10.447], [0.888, 8.255, 5.956], [6.811, 3.658, 6.387], [9.941, 6.939, 10.782], [3.087, 0.868, 9.384], [4.859, 0.7, 7.341], [0.042, 4.216, 9.248], [2.455, 9.773, 11.502], [9.162, 1.528, 12.023], [3.263, 0.778, 7.776], [5.841, 3.404, 9.253], [3.225, 4.786, 10.901], [3.914, 7.117, 8.822], [10.159, 9.804, 7.659], [5.705, 1.495, 11.453], [6.037, 6.415, 6.836], [4.265, 3.652, 8.803], [0.261, 3.528, 12.712], [5.846, 1.942, 9.908], [1.593, 3.739, 9.072], [4.174, 6.011, 11.382], [0.844, 1.93, 6.502], [7.196, 6.24, 7.995], [6.655, 10.052, 5.644], [10.175, 5.834, 5.515], [1.384, 1.604, 11.317], [10.465, 5.617, 10.021], [2.39, 1.992, 7.065], [0.757, 7.895, 10.778], [2.74, 0.786, 10.964], [7.415, 8.677, 6.038], [9.092, 9.44, 11.989], [9.906, 3.085, 10.197], [4.131, 1.198, 11.733], [9.21, 0.554, 8.171], [8.287, 7.394, 8.413], [-0.027, 2.447, 11.591], [6.299, 2.237, 5.781], [8.869, 8.301, 5.394], [2.289, 8.295, 10.919], [10.222, 1.77, 7.702], [7.762, 4.642, 12.947], [6.122, 2.75, 12.47], [6.421, 4.323, 12.085], [7.6, 8.695, 7.681], [8.895, 0.346, 9.728], [2.43, 9.941, 7.305], [8.607, 6.004, 13.497], [5.924, 5.607, 15.992], [7.807, 4.889, 17.845], [6.015, 5.187, 19.641], [6.097, 8.793, 23.347], [5.89, 4.178, 17.352], [0.488, 8.188, 18.308], [2.598, 8.796, 23.349], [1.178, 3.229, 17.745], [6.343, 2.586, 16.102], [9.597, 9.516, 17.774], [2.779, 2.536, 19.546], [4.343, 6.391, 21.344], [2.642, 7.637, 19.5], [1.987, 5.728, 14.691], [4.342, 2.393, 22.921], [9.595, 6.354, 23.306], [0.845, 9.115, 21.536], [2.595, 3.541, 23.358], [9.284, 3.431, 16.012], [6.093, 1.1, 23.292], [0.803, 0.274, 17.627], [2.596, 10.23, 21.815], [0.837, 1.145, 21.336], [6.097, 10.231, 21.819], [4.341, 1.14, 21.335], [7.828, 0.168, 17.644], [9.596, 10.235, 21.822], [9.597, 8.798, 23.353], [9.634, 5.457, 19.658], [4.346, 9.113, 21.53], [7.846, 1.144, 21.339], [4.347, 7.647, 22.925], [0.964, 1.503, 19.159], [7.822, 1.33, 19.266], [0.843, 2.393, 22.926], [2.881, 7.435, 14.296], [6.09, 3.542, 23.348], [0.97, 6.518, 19.266], [7.698, 6.361, 19.278], [9.712, 4.107, 17.788], [7.848, 7.647, 22.926], [4.08, 5.036, 17.857], [6.093, 4.981, 21.825], [2.594, 4.982, 21.831], [4.351, 6.592, 19.2], [0.416, 5.739, 17.318], [0.846, 7.649, 22.931], [9.593, 1.102, 23.296], [2.411, 5.104, 19.626], [2.644, 0.074, 19.644], [6.114, 7.666, 19.565], [9.595, 4.984, 21.832], [7.848, 6.393, 21.344], [0.443, 7.045, 15.71], [9.579, -0.004, 19.68], [6.137, -0.019, 19.726], [7.846, 3.867, 21.538], [7.849, 9.116, 21.533], [9.79, 8.68, 15.891], [2.596, 6.354, 23.302], [6.193, 2.499, 18.945], [2.591, 1.1, 23.286], [0.844, 3.868, 21.544], [6.098, 6.351, 23.296], [6.241, 9.07, 18.084], [7.598, -0.026, 14.359], [4.341, 3.864, 21.533], [7.843, 2.395, 22.926], [9.593, 3.544, 23.358], [4.432, 1.389, 19.23], [4.735, 0.169, 17.595], [0.841, 6.396, 21.348], [6.21, 7.1, 15.188], [9.493, 2.52, 19.043], [8.201, 8.06, 18.297], [9.827, 9.845, 13.99], [8.027, 2.067, 14.658], [2.6, 9.173, 17.917], [6.826, 0.336, 11.574], [5.232, 5.42, 12.462], [9.748, 5.676, 14.614], [4.512, 8.03, 17.775], [4.893, 0.464, 14.91], [4.966, 1.451, 16.308], [4.923, 8.069, 14.299], [2.272, 7.902, 16.129], [6.032, 9.678, 14.747], [0.569, 3.62, 14.772], [1.112, 8.219, 13.892], [6.556, 8.616, 16.102], [2.817, 3.811, 18.293], [7.532, 7.036, 14.04]]}, "run_times": ["melt and quench of 2 cells with the learned potential PET-MAD, 64 runs (164 atoms): 1,967 to 5,320 s each on 4 vCPUs (AMD EPYC, Intel Xeon).", "r²SCAN relaxation, 128 runs (164 atoms): 101 to 835 s each on 16 vCPUs (AMD EPYC, Intel Xeon).", "HSE06 single point, 4 runs (164 atoms): 487 to 615 s each on 16 vCPUs (AMD EPYC)."]}